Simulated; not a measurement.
{"material": "ScSi on β-Ga₂O₃(100)", "family": "contacts to zinc oxide and gallium oxide", "design": {"semiconductor": "beta-Ga2O3", "face": "(100)", "contact": "ScSi"}, "name": "ScSi on β-Ga₂O₃(100)", "semiconductor": "beta-Ga2O3", "semiconductor_face": "(100)", "contact": "ScSi", "contact_structure": "CrB type", "contact_space_group": "Cmcm", "spin": "none, so any magnetic order is left out", "terminating_element": null, "segregated_element": null, "method": "Periodic cells of alternating semiconductor and contact, each with two interfaces and its own orientation of the contact, which takes the strain. The learned potential PET-MAD chose each cell's endings and arrangement. The DFT code then relaxed all but the semiconductor's middle in r²SCAN (PAW, 480 eV). A barrier joins r²SCAN's Fermi level to the bulk's HSE06 band edges through the electrostatic potential in that middle. It and the interface energy are means of the cell's two interfaces. The interface energy is against the bulk semiconductor and the strained contact, whose strain energy is the learned potential's, at the chemical potentials given, which are in the middle of any range that is left free, and against the pure element for any added atoms. That with no reservoir has each cell at the potentials that favour it least, of those that the two crystals allow. A relaxation has settled once its forces are under 0.12 eV/Å and the next step promises under 0.03 eV, or once they are under 0.35 eV/Å and two steps have gained under 0.03 eV.", "check_against_measurements": {"summary": "This method failed its comparison with measurements on such contacts. Against published electron barriers of 28 contacts on ZnO and β-Ga₂O₃, it was 0.57 eV off (root mean square), and 0.28 eV too low on average. The difference between two contacts was 0.75 eV off, which is worse than the 0.25 eV of predicting none, as it makes barriers vary with the metal far more than measured ones do. Compounds and interface energies are unchecked. That comparison came before the search was made to favour stoichiometric faces, and a rerun of most of its cases was still worse than predicting none. The calculated gaps of ZnO and β-Ga₂O₃ are only 2.50 and 4.19 eV, against a measured 3.35 (as quoted in Allen's thesis, University of Canterbury, 2008) and 4.88 (as quoted by Mock et al., Physical Review B 96, 245205, 2017), so hole barriers are probably too low. So these values are this method's, and aren't known to be a real contact's.", "properties": {}}, "notes": ["every interface is clean and at 0 K; the search lets the outer 3 to 4 Å of each crystal mix, which for a reactive metal can take up most or all of the contact, as that may be only 11 Å thick", "the search is short and can miss the lowest arrangement, and the barriers have no image lowering or band bending", "the k-mesh is shifted to leave out the zone's centre, so states at a band's very edge aren't sampled; a negative barrier means that the Fermi level lies in the band, and its size is rough", "in choosing the cells, any more or less O than a stoichiometric face has was priced at whichever end of the semiconductor's range of chemical potentials favours it least"], "caution": "Some of these results are doubtful; see the notes after them.", "electron_barrier_eV": -0.02, "hole_barrier_eV": 4.21, "hse06_band_gap_eV": 4.19, "interface_energy_J_per_m2": -3.81, "interface_energy_with_no_reservoir_J_per_m2": -1.25, "values_are": "means over the cells", "cells_without_a_result": 0, "barrier_standard_error_eV": 0.19, "barrier_standard_error_is": "from the 0.27 eV by which such a contact's cells usually scatter", "chemical_potentials_against_the_elements_eV": {"Ga": -2.61, "O": -1.74, "Sc": -0.89, "Si": -0.89}, "cells": [{"contact_face": "(021)", "contact_strains_percent": [6.6, 1.1], "area_angstrom2": 52.9, "formula": "Ga52O84Sc23Si16", "electron_barrier_eV": -0.01, "hole_barrier_eV": 4.2, "interface_energy_J_per_m2": -3.99, "k_mesh": [4, 4, 1], "largest_force_eV_per_angstrom": 0.108, "relaxation_settled": true, "thickest_mixed_layer_angstrom": 2.8, "contact_atoms": 39, "contact_atoms_over_3.6_angstrom_from_the_semiconductors": 17, "structure_from_the_learned_potential": {"lattice_angstrom": [[3.038, 5.808, 0.0], [-6.077, 5.808, 0.0], [-2.068, 4.56, 41.273]], "species": ["Sc", "Sc", "Sc", "Sc", "Si", "Si", "Si", "Si", "Ga", "Ga", "Ga", "Sc", "O", "O", "Sc", "Sc", "Sc", "Sc", "O", "Sc", "O", "O", "O", "O", "O", "O", "O", "O", "O", "Ga", "Ga", "Ga", "Ga", "Ga", "Ga", "O", "O", "O", "O", "O", "O", "Ga", "Ga", "Ga", "Ga", "Ga", "Ga", "O", "O", "O", "O", "O", "O", "O", "O", "O", "O", "O", "O", "Ga", "Ga", "Ga", "Ga", "Ga", "Ga", "O", "O", "O", "O", "O", "O", "Ga", "Ga", "Ga", "Ga", "Ga", "Ga", "O", "O", "O", "O", "O", "O", "O", "O", "O", "O", "O", "O", "Ga", "Ga", "Ga", "Ga", "Ga", "Ga", "O", "O", "O", "O", "O", "O", "Ga", "Ga", "Ga", "Ga", "Ga", "Ga", "O", "O", "O", "O", "O", "O", "O", "O", "O", "O", "O", "O", "Ga", "Ga", "Ga", "Ga", "Ga", "Ga", "O", "O", "O", "O", "O", "O", "Ga", "Ga", "Ga", "Ga", "Ga", "Ga", "O", "O", "O", "O", "O", "O", "O", "O", "Sc", "O", "O", "O", "Ga", "Sc", "O", "Sc", "Sc", "Sc", "Si", "Si", "Si", "Si", "Sc", "Sc", "Sc", "Sc", "Si", "Si", "Si", "Si", "Sc", "Sc", "Sc", "Sc", "Si", "Si", "Si", "Si"], "cartesian_positions_angstrom": [[-2.907, 10.882, -18.498], [0.168, 8.014, -18.442], [-0.419, 4.588, -18.307], [-3.418, 7.483, -18.279], [-0.106, 1.913, -17.33], [-3.147, 4.906, -17.228], [1.232, 6.074, -16.474], [-1.803, 9.073, -16.413], [1.653, 3.318, -16.049], [-1.327, 6.532, -15.942], [-1.596, 3.32, -15.858], [-5.252, 5.865, -15.606], [-3.432, 5.593, -13.676], [-6.056, 5.796, -13.536], [-1.636, 1.547, -13.459], [1.491, 4.354, -13.334], [-1.512, 9.693, -13.396], [-1.581, 4.778, -13.267], [0.163, 5.792, -13.13], [-4.481, 7.159, -13.003], [0.017, 2.881, -12.888], [-2.862, 3.038, -12.861], [-3.171, 8.699, -12.85], [-1.53, 10.063, -11.107], [-1.502, 1.598, -11.088], [-1.522, 4.344, -11.071], [1.535, 4.232, -11.04], [-4.56, 7.334, -10.982], [-1.529, 7.447, -10.97], [-0.046, 2.974, -10.862], [-3.045, 2.872, -10.866], [-3.01, 8.715, -10.807], [1.52, 5.834, -10.054], [-4.557, 5.746, -9.972], [-1.507, 5.88, -9.993], [-0.016, 0.027, -9.019], [0.025, 5.86, -9.015], [-3.035, 5.84, -8.998], [-0.008, 2.905, -8.967], [-3.03, 2.929, -8.959], [-3.044, 8.723, -8.922], [-1.518, 2.927, -7.87], [-1.509, 8.728, -7.863], [1.504, 2.926, -7.864], [-3.045, 11.553, -7.035], [0.006, 5.748, -7.036], [-3.036, 5.744, -7.029], [-4.557, 4.541, -7.036], [-1.512, 4.54, -7.029], [1.514, 4.535, -7.016], [-1.513, 7.146, -6.921], [1.522, 7.152, -6.919], [-4.565, 7.145, -6.922], [-3.038, 5.958, -5.079], [0.0, 0.149, -5.079], [0.0, 5.96, -5.077], [-3.038, 8.578, -4.931], [0.0, 2.77, -4.931], [0.0, 8.578, -4.931], [-1.519, 7.369, -4.864], [-4.557, 7.369, -4.864], [-1.519, 1.561, -4.864], [-3.038, 4.38, -4.054], [-3.038, 10.188, -4.054], [0.0, 4.38, -4.054], [-1.519, 4.423, -3.02], [-4.557, 4.423, -3.02], [1.519, 4.423, -3.02], [-1.519, 7.234, -2.931], [-4.557, 7.234, -2.931], [1.519, 7.234, -2.931], [0.0, 7.276, -1.897], [-3.038, 7.276, -1.897], [0.0, 1.469, -1.897], [-1.519, 4.288, -1.087], [-1.519, 10.096, -1.087], [1.519, 4.288, -1.087], [0.0, 3.079, -1.02], [-3.038, 3.079, -1.02], [-3.038, 8.886, -1.02], [0.0, 5.69, -0.913], [-3.038, 5.69, -0.913], [-3.038, 11.498, -0.913], [-1.519, 4.504, 0.913], [-4.557, 4.504, 0.913], [1.519, 4.504, 0.913], [-1.519, 7.116, 1.02], [-4.557, 7.116, 1.02], [1.519, 7.116, 1.02], [0.0, 5.907, 1.087], [-3.038, 5.907, 1.087], [0.0, 0.099, 1.087], [-1.519, 2.918, 1.897], [-1.519, 8.726, 1.897], [1.519, 2.918, 1.897], [0.0, 2.961, 2.931], [-3.038, 2.961, 2.931], [-3.038, 8.769, 2.931], [0.0, 5.772, 3.02], [-3.038, 5.772, 3.02], [-3.038, 11.58, 3.02], [1.519, 5.814, 4.054], [-1.519, 5.814, 4.054], [-4.557, 5.814, 4.054], [0.0, 2.826, 4.864], [0.0, 8.634, 4.864], [-3.038, 8.634, 4.864], [-4.557, 7.424, 4.931], [-1.519, 1.616, 4.931], [-1.519, 7.424, 4.931], [1.518, 4.239, 5.083], [-1.519, 4.239, 5.086], [-1.518, 10.046, 5.085], [-3.038, 8.849, 6.917], [0.004, 3.048, 6.918], [-3.042, 3.045, 6.918], [-3.03, 11.45, 7.041], [-3.045, 5.643, 7.059], [-0.003, 5.641, 7.065], [1.524, 4.444, 7.036], [-1.525, 4.441, 7.042], [-4.558, 4.433, 7.048], [0.012, 1.461, 7.851], [-3.044, 7.269, 7.871], [-0.006, 7.271, 7.868], [1.528, 7.281, 8.92], [-1.526, 7.324, 8.95], [-4.56, 7.293, 8.956], [1.547, 4.303, 9.021], [-1.535, 4.317, 9.027], [-1.529, 10.118, 9.052], [0.008, 4.304, 9.984], [-3.042, 4.396, 10.048], [-3.041, 10.163, 10.051], [-1.48, 1.526, 10.799], [-1.553, 7.231, 10.836], [-4.585, 7.239, 10.86], [0.037, 5.954, 10.922], [-3.056, 5.991, 10.993], [0.003, 2.748, 11.008], [0.008, 8.591, 11.064], [-0.026, 0.109, 11.085], [-3.022, 8.629, 11.18], [-1.461, 7.21, 12.872], [-4.629, 7.256, 12.888], [0.037, 5.706, 12.995], [1.552, 7.253, 13.065], [1.535, 4.31, 13.067], [-1.512, 4.316, 13.078], [-3.239, 8.638, 13.149], [-3.056, 2.966, 13.205], [-4.407, 4.466, 13.283], [-2.964, 11.535, 13.265], [-2.892, 5.87, 13.913], [-0.022, 2.93, 13.91], [-3.377, 8.341, 15.537], [-0.413, 5.441, 15.638], [-5.099, 6.729, 15.89], [-2.071, 3.788, 15.952], [1.299, 6.978, 16.993], [-1.726, 9.885, 17.027], [0.632, 3.494, 17.239], [-2.418, 6.393, 17.252], [-5.054, 6.751, 18.297], [-2.03, 3.814, 18.322], [2.349, 5.081, 18.786], [-0.696, 7.971, 18.804], [-3.358, 8.33, 19.895], [-0.298, 5.402, 19.903], [-0.94, 1.948, 20.108], [-3.988, 4.848, 20.095], [2.499, 5.205, 21.196], [-0.557, 8.083, 21.198], [0.764, 3.521, 21.668], [-2.295, 6.421, 21.601]]}, "structure_relaxed_in_r2scan": {"lattice_angstrom": [[3.038, 5.808, 0.0], [-6.077, 5.808, 0.0], [-1.945, 4.224, 41.189]], "species": ["Sc", "Sc", "Sc", "Sc", "Si", "Si", "Si", "Si", "Ga", "Ga", "Ga", "Sc", "O", "O", "Sc", "Sc", "Sc", "Sc", "O", "Sc", "O", "O", "O", "O", "O", "O", "O", "O", "O", "Ga", "Ga", "Ga", "Ga", "Ga", "Ga", "O", "O", "O", "O", "O", "O", "Ga", "Ga", "Ga", "Ga", "Ga", "Ga", "O", "O", "O", "O", "O", "O", "O", "O", "O", "O", "O", "O", "Ga", "Ga", "Ga", "Ga", "Ga", "Ga", "O", "O", "O", "O", "O", "O", "Ga", "Ga", "Ga", "Ga", "Ga", "Ga", "O", "O", "O", "O", "O", "O", "O", "O", "O", "O", "O", "O", "Ga", "Ga", "Ga", "Ga", "Ga", "Ga", "O", "O", "O", "O", "O", "O", "Ga", "Ga", "Ga", "Ga", "Ga", "Ga", "O", "O", "O", "O", "O", "O", "O", "O", "O", "O", "O", "O", "Ga", "Ga", "Ga", "Ga", "Ga", "Ga", "O", "O", "O", "O", "O", "O", "Ga", "Ga", "Ga", "Ga", "Ga", "Ga", "O", "O", "O", "O", "O", "O", "O", "O", "Sc", "O", "O", "O", "Ga", "Sc", "O", "Sc", "Sc", "Sc", "Si", "Si", "Si", "Si", "Sc", "Sc", "Sc", "Sc", "Si", "Si", "Si", "Si", "Sc", "Sc", "Sc", "Sc", "Si", "Si", "Si", "Si"], "cartesian_positions_angstrom": [[-3.018, 11.28, -18.595], [0.017, 8.391, -18.495], [-0.592, 4.926, -18.252], [-3.605, 7.74, -18.255], [-0.185, 2.258, -17.286], [-3.395, 5.206, -17.201], [0.995, 6.637, -16.489], [-1.973, 9.293, -16.554], [1.552, 3.508, -15.934], [-1.47, 6.922, -15.814], [-1.885, 3.536, -15.874], [-5.737, 5.884, -15.685], [-3.409, 5.485, -13.434], [-6.122, 5.919, -13.616], [-1.708, 1.574, -13.61], [1.542, 4.387, -13.217], [-1.416, 9.518, -13.708], [-1.552, 4.747, -13.174], [0.176, 5.786, -13.089], [-4.434, 7.118, -13.092], [0.004, 2.922, -12.866], [-2.873, 2.98, -12.766], [-3.1, 8.715, -12.82], [-1.514, 10.018, -10.957], [-1.494, 1.594, -10.978], [-1.502, 4.312, -11.001], [1.554, 4.219, -10.971], [-4.554, 7.328, -11.002], [-1.524, 7.412, -10.892], [-0.034, 2.911, -10.874], [-3.057, 2.858, -10.852], [-2.97, 8.71, -10.825], [1.529, 5.825, -10.012], [-4.548, 5.758, -9.972], [-1.503, 5.846, -9.955], [0.002, 0.035, -8.962], [0.03, 5.838, -8.953], [-3.036, 5.841, -8.944], [0.011, 2.902, -8.927], [-3.018, 2.907, -8.903], [-3.039, 8.702, -8.889], [-1.501, 2.922, -7.865], [-1.506, 8.726, -7.864], [1.518, 2.924, -7.859], [-3.033, 11.54, -7.028], [0.014, 5.735, -7.024], [-3.031, 5.73, -7.021], [-4.551, 4.52, -6.963], [-1.503, 4.523, -6.962], [1.526, 4.52, -6.95], [-1.51, 7.143, -6.873], [1.53, 7.148, -6.871], [-4.56, 7.146, -6.87], [-3.032, 5.965, -5.038], [0.006, 0.157, -5.036], [0.006, 5.967, -5.035], [-3.038, 8.578, -4.931], [0.0, 2.77, -4.931], [0.0, 8.578, -4.931], [-1.519, 7.369, -4.864], [-4.557, 7.369, -4.864], [-1.519, 1.561, -4.864], [-3.038, 4.38, -4.054], [-3.038, 10.188, -4.054], [0.0, 4.38, -4.054], [-1.519, 4.423, -3.02], [-4.557, 4.423, -3.02], [1.519, 4.423, -3.02], [-1.519, 7.234, -2.931], [-4.557, 7.234, -2.931], [1.519, 7.234, -2.931], [0.0, 7.276, -1.897], [-3.038, 7.276, -1.897], [0.0, 1.469, -1.897], [-1.519, 4.288, -1.087], [-1.519, 10.096, -1.087], [1.519, 4.288, -1.087], [0.0, 3.079, -1.02], [-3.038, 3.079, -1.02], [-3.038, 8.886, -1.02], [0.0, 5.69, -0.913], [-3.038, 5.69, -0.913], [-3.038, 11.498, -0.913], [-1.519, 4.504, 0.913], [-4.557, 4.504, 0.913], [1.519, 4.504, 0.913], [-1.519, 7.116, 1.02], [-4.557, 7.116, 1.02], [1.519, 7.116, 1.02], [0.0, 5.907, 1.087], [-3.038, 5.907, 1.087], [0.0, 0.099, 1.087], [-1.519, 2.918, 1.897], [-1.519, 8.726, 1.897], [1.519, 2.918, 1.897], [0.0, 2.961, 2.931], [-3.038, 2.961, 2.931], [-3.038, 8.769, 2.931], [0.0, 5.772, 3.02], [-3.038, 5.772, 3.02], [-3.038, 11.58, 3.02], [1.519, 5.814, 4.054], [-1.519, 5.814, 4.054], [-4.557, 5.814, 4.054], [0.0, 2.826, 4.864], [0.0, 8.634, 4.864], [-3.038, 8.634, 4.864], [-4.557, 7.424, 4.931], [-1.519, 1.616, 4.931], [-1.519, 7.424, 4.931], [1.518, 4.229, 5.041], [-1.518, 4.229, 5.042], [-1.518, 10.036, 5.042], [-3.037, 8.85, 6.868], [0.002, 3.046, 6.873], [-3.041, 3.043, 6.873], [-3.032, 11.468, 6.969], [-3.043, 5.656, 6.976], [-0.0, 5.656, 6.987], [1.526, 4.453, 7.03], [-1.523, 4.45, 7.034], [-4.559, 4.443, 7.047], [0.005, 1.459, 7.854], [-3.044, 7.264, 7.854], [0.001, 7.268, 7.863], [1.525, 7.285, 8.893], [-1.525, 7.324, 8.894], [-4.557, 7.294, 8.902], [1.547, 4.314, 8.964], [-1.534, 4.325, 8.966], [-1.53, 10.129, 8.995], [0.007, 4.311, 9.956], [-3.039, 4.372, 10.026], [-3.042, 10.166, 10.031], [-1.483, 1.521, 10.834], [-1.549, 7.242, 10.817], [-4.575, 7.243, 10.849], [0.018, 5.952, 10.854], [-3.048, 5.988, 10.892], [0.007, 2.748, 10.921], [0.004, 8.585, 11.002], [-0.02, 0.125, 10.999], [-3.026, 8.619, 11.089], [-1.476, 7.219, 12.79], [-4.592, 7.226, 12.801], [-0.011, 5.662, 12.968], [1.522, 7.239, 12.924], [1.549, 4.333, 12.95], [-1.554, 4.321, 13.02], [-3.157, 8.702, 13.129], [-3.049, 2.948, 13.254], [-4.537, 4.351, 13.165], [-2.987, 11.563, 13.261], [-2.964, 5.871, 13.849], [0.02, 2.924, 13.886], [-3.382, 8.332, 15.488], [-0.402, 5.432, 15.593], [-5.13, 6.704, 15.807], [-2.099, 3.792, 15.866], [1.317, 7.018, 16.966], [-1.727, 9.919, 16.991], [0.654, 3.499, 17.19], [-2.401, 6.409, 17.179], [-5.044, 6.769, 18.256], [-2.043, 3.83, 18.268], [2.34, 5.091, 18.712], [-0.712, 7.978, 18.711], [-3.356, 8.366, 19.84], [-0.315, 5.437, 19.874], [-0.966, 1.935, 20.016], [-4.011, 4.838, 20.025], [2.479, 5.205, 21.143], [-0.585, 8.1, 21.122], [0.748, 3.523, 21.589], [-2.328, 6.456, 21.55]]}}, {"contact_face": "(010)", "contact_strains_percent": [1.1, -4.5], "area_angstrom2": 70.6, "formula": "Ga71O114Sc31Si20", "electron_barrier_eV": -0.03, "hole_barrier_eV": 4.21, "interface_energy_J_per_m2": -3.62, "rough_electron_barriers_at_the_semiconductors_upper_and_lower_faces_from_the_field_in_its_middle_eV": [0.34, -0.39], "k_mesh": [4, 4, 1], "largest_force_eV_per_angstrom": 0.065, "relaxation_settled": true, "thickest_mixed_layer_angstrom": 2.6, "contact_atoms": 51, "contact_atoms_over_3.6_angstrom_from_the_semiconductors": 22, "structure_from_the_learned_potential": {"lattice_angstrom": [[6.077, 5.808, 0.0], [-6.077, 5.808, 0.0], [-1.548, 3.014, 42.011]], "species": ["Si", "Si", "Si", "Si", "Si", "Sc", "Sc", "Sc", "Sc", "Sc", "O", "O", "O", "Ga", "Sc", "Sc", "Sc", "O", "Ga", "O", "Sc", "O", "Sc", "Sc", "O", "O", "O", "Ga", "O", "O", "O", "O", "O", "Ga", "Ga", "O", "O", "O", "Ga", "Ga", "Ga", "Ga", "Ga", "Ga", "O", "O", "O", "O", "O", "O", "O", "O", "Ga", "Ga", "Ga", "Ga", "Ga", "O", "Ga", "Ga", "Ga", "O", "O", "O", "O", "O", "O", "O", "O", "O", "O", "O", "O", "O", "O", "O", "Ga", "Ga", "Ga", "Ga", "Ga", "Ga", "Ga", "Ga", "O", "O", "O", "O", "O", "O", "O", "O", "Ga", "Ga", "Ga", "Ga", "Ga", "Ga", "Ga", "Ga", "O", "O", "O", "O", "O", "O", "O", "O", "O", "O", "O", "O", "O", "O", "O", "O", "Ga", "Ga", "Ga", "Ga", "Ga", "Ga", "Ga", "Ga", "O", "O", "O", "O", "O", "O", "O", "O", "Ga", "Ga", "Ga", "Ga", "Ga", "Ga", "Ga", "Ga", "O", "O", "O", "O", "O", "O", "O", "O", "O", "O", "O", "O", "O", "O", "O", "O", "Ga", "Ga", "Ga", "Ga", "Ga", "Ga", "Ga", "Ga", "O", "O", "O", "O", "O", "O", "O", "O", "Ga", "Ga", "Ga", "Ga", "Ga", "Ga", "Ga", "O", "O", "Ga", "O", "O", "O", "O", "O", "O", "O", "O", "O", "O", "Ga", "Sc", "Sc", "Sc", "O", "Sc", "Sc", "O", "O", "O", "O", "Ga", "Ga", "Ga", "Sc", "Sc", "Sc", "Sc", "Sc", "Si", "Si", "Si", "Si", "Si", "Si", "Si", "Si", "Si", "Si", "Sc", "Sc", "Sc", "Sc", "Sc", "Sc", "Sc", "Sc", "Sc", "Sc", "Si", "Si", "Si", "Si", "Si"], "cartesian_positions_angstrom": [[-3.786, 7.319, -17.512], [-0.23, 6.212, -17.454], [3.384, 5.044, -17.417], [1.097, 9.698, -17.394], [-1.518, 2.662, -17.341], [-0.166, 0.376, -16.884], [0.953, 3.796, -16.766], [2.11, 7.301, -16.742], [-1.334, 8.582, -16.774], [-2.575, 5.077, -16.617], [1.552, 3.211, -14.968], [-1.209, 9.519, -14.904], [0.071, 0.62, -14.89], [-0.103, 5.875, -14.844], [-1.483, 1.927, -14.539], [3.015, 4.448, -14.47], [0.832, 10.254, -14.261], [2.851, 8.828, -13.918], [-1.276, 7.893, -13.742], [-3.636, 5.679, -13.806], [1.441, 1.726, -13.55], [3.535, 6.186, -13.443], [-2.078, 4.59, -13.189], [1.78, 7.29, -13.145], [-0.425, 2.78, -13.045], [-2.88, 8.662, -12.994], [0.246, 8.688, -12.883], [5.182, 5.711, -12.412], [1.506, 1.571, -11.254], [-1.636, 4.31, -11.135], [1.486, 4.189, -11.124], [1.647, 7.31, -11.086], [-1.463, 7.468, -11.076], [-0.035, 2.904, -11.015], [3.049, 2.947, -11.0], [4.552, 4.384, -10.969], [1.607, 9.952, -10.961], [-1.57, 1.571, -10.924], [0.011, 8.782, -10.891], [-3.032, 2.884, -10.607], [-4.538, 5.832, -10.142], [1.508, 5.702, -10.063], [-1.521, 5.917, -10.041], [4.543, 5.866, -9.751], [-3.052, 5.876, -9.066], [-0.002, 5.838, -9.058], [3.029, 2.903, -9.05], [-0.02, 2.917, -9.037], [0.098, 0.076, -9.005], [0.021, 8.69, -8.973], [2.945, 5.872, -8.953], [-3.023, 2.886, -8.79], [1.514, 2.911, -7.962], [-1.539, 8.715, -7.943], [-1.445, 2.935, -7.817], [1.479, 8.733, -7.807], [-3.041, 5.767, -7.06], [4.563, 4.552, -7.136], [0.001, 5.752, -7.047], [-6.049, 5.756, -7.025], [3.007, 5.712, -7.009], [1.496, 4.503, -7.049], [-1.511, 4.565, -7.031], [-4.552, 4.545, -6.994], [-1.525, 7.157, -6.948], [-4.546, 7.169, -6.935], [4.588, 7.132, -6.922], [1.494, 7.133, -6.889], [-3.036, 5.962, -5.086], [-0.003, 0.149, -5.078], [-0.005, 5.957, -5.08], [3.046, 5.95, -5.085], [-3.038, 8.578, -4.931], [0.0, 2.77, -4.931], [0.0, 8.578, -4.931], [3.038, 8.578, -4.931], [-1.519, 7.369, -4.864], [1.519, 1.561, -4.864], [1.519, 7.369, -4.864], [-1.519, 1.561, -4.864], [-3.038, 4.38, -4.054], [0.0, 10.188, -4.054], [0.0, 4.38, -4.054], [3.038, 4.38, -4.054], [-1.519, 4.423, -3.02], [-4.557, 4.423, -3.02], [1.519, 4.423, -3.02], [4.557, 4.423, -3.02], [-1.519, 7.234, -2.931], [-4.557, 7.234, -2.931], [1.519, 7.234, -2.931], [4.557, 7.234, -2.931], [0.0, 7.276, -1.897], [-3.038, 7.276, -1.897], [3.038, 7.276, -1.897], [0.0, 1.469, -1.897], [-1.519, 4.288, -1.087], [1.519, 10.096, -1.087], [1.519, 4.288, -1.087], [-1.519, 10.096, -1.087], [0.0, 3.079, -1.02], [-3.038, 3.079, -1.02], [3.038, 3.079, -1.02], [0.0, 8.886, -1.02], [0.0, 5.69, -0.913], [-3.038, 5.69, -0.913], [3.038, 5.69, -0.913], [0.0, 11.498, -0.913], [-1.519, 4.504, 0.913], [-4.557, 4.504, 0.913], [1.519, 4.504, 0.913], [4.557, 4.504, 0.913], [-1.519, 7.116, 1.02], [-4.557, 7.116, 1.02], [1.519, 7.116, 1.02], [4.557, 7.116, 1.02], [0.0, 5.907, 1.087], [-3.038, 5.907, 1.087], [3.038, 5.907, 1.087], [0.0, 0.099, 1.087], [-1.519, 2.918, 1.897], [1.519, 8.726, 1.897], [1.519, 2.918, 1.897], [-1.519, 8.726, 1.897], [0.0, 2.961, 2.931], [-3.038, 2.961, 2.931], [3.038, 2.961, 2.931], [0.0, 8.769, 2.931], [0.0, 5.772, 3.02], [-3.038, 5.772, 3.02], [3.038, 5.772, 3.02], [0.0, 11.58, 3.02], [1.519, 5.814, 4.054], [-1.519, 5.814, 4.054], [4.557, 5.814, 4.054], [-4.557, 5.814, 4.054], [0.0, 2.826, 4.864], [3.038, 8.634, 4.864], [-3.038, 8.634, 4.864], [0.0, 8.634, 4.864], [1.519, 1.616, 4.931], [-1.519, 1.616, 4.931], [-1.519, 7.424, 4.931], [1.519, 7.424, 4.931], [1.518, 4.235, 5.07], [-1.519, 4.236, 5.071], [-1.518, 10.045, 5.069], [1.52, 10.046, 5.071], [0.003, 8.858, 6.902], [3.042, 3.048, 6.907], [-3.042, 3.041, 6.909], [-0.003, 3.049, 6.911], [-3.037, 5.656, 7.028], [0.002, 5.662, 7.023], [3.038, 5.664, 7.02], [-0.005, 11.472, 7.038], [1.521, 4.454, 7.026], [-1.519, 4.45, 7.029], [4.555, 4.456, 7.025], [-4.561, 4.456, 7.029], [0.003, 7.279, 7.862], [-3.033, 7.273, 7.873], [3.042, 7.273, 7.879], [-0.01, 1.475, 7.888], [-4.554, 7.293, 8.935], [-1.504, 7.316, 8.946], [1.515, 7.292, 8.96], [4.544, 7.275, 8.972], [-1.521, 4.32, 8.984], [1.533, 4.357, 8.988], [1.511, 10.113, 8.995], [-1.52, 10.139, 8.994], [0.006, 4.318, 9.976], [-3.04, 4.399, 9.988], [-0.004, 10.195, 9.986], [3.043, 4.344, 9.993], [-4.543, 7.286, 10.859], [-1.574, 7.203, 10.854], [1.517, 7.285, 10.848], [-3.042, 5.978, 10.906], [0.025, 2.754, 10.928], [-1.474, 1.578, 10.899], [3.026, 5.938, 10.992], [0.0, 8.613, 11.018], [-0.019, 5.879, 11.046], [-0.024, 0.091, 11.073], [-3.019, 8.637, 11.086], [3.038, 8.662, 11.088], [-4.528, 7.215, 12.819], [-1.373, 7.356, 12.886], [1.502, 7.251, 12.874], [4.485, 7.206, 12.936], [-0.136, 8.766, 12.973], [3.066, 5.771, 13.048], [-0.068, 5.568, 13.178], [-5.942, 5.944, 13.197], [-1.547, 10.136, 13.31], [-3.1, 3.11, 13.293], [-3.188, 8.57, 13.296], [1.634, 4.432, 13.347], [1.197, 9.982, 13.362], [-1.503, 4.272, 13.626], [3.146, 8.506, 15.326], [-1.141, 3.626, 15.443], [1.701, 2.072, 15.798], [-0.51, 6.867, 15.805], [2.032, 8.07, 16.944], [-1.821, 9.11, 17.244], [0.655, 4.567, 17.304], [-2.956, 5.754, 17.347], [-0.507, 1.097, 17.378], [0.675, 10.322, 18.001], [3.109, 5.723, 18.008], [-1.737, 3.423, 18.175], [-0.532, 6.878, 18.183], [1.878, 2.236, 18.184], [3.704, 7.438, 19.59], [-1.151, 5.14, 19.69], [-4.802, 6.25, 19.603], [0.07, 8.647, 19.602], [2.498, 4.014, 19.595], [-3.587, 3.946, 20.261], [-2.377, 7.472, 20.288], [0.068, 2.792, 20.272], [4.927, 5.138, 20.238], [1.291, 6.321, 20.257], [3.726, 7.468, 22.411], [-1.165, 5.125, 22.432], [-4.792, 6.28, 22.396], [0.034, 8.619, 22.402], [2.534, 3.982, 22.368], [-3.62, 3.971, 23.034], [-2.407, 7.442, 23.082], [0.124, 2.8, 23.01], [4.947, 5.157, 23.011], [1.288, 6.301, 23.021]]}, "structure_relaxed_in_r2scan": {"lattice_angstrom": [[6.077, 5.808, 0.0], [-6.077, 5.808, 0.0], [-1.597, 3.114, 41.904]], "species": ["Si", "Si", "Si", "Si", "Si", "Sc", "Sc", "Sc", "Sc", "Sc", "O", "O", "O", "Ga", "Sc", "Sc", "Sc", "O", "Ga", "O", "Sc", "O", "Sc", "Sc", "O", "O", "O", "Ga", "O", "O", "O", "O", "O", "Ga", "Ga", "O", "O", "O", "Ga", "Ga", "Ga", "Ga", "Ga", "Ga", "O", "O", "O", "O", "O", "O", "O", "O", "Ga", "Ga", "Ga", "Ga", "Ga", "O", "Ga", "Ga", "Ga", "O", "O", "O", "O", "O", "O", "O", "O", "O", "O", "O", "O", "O", "O", "O", "Ga", "Ga", "Ga", "Ga", "Ga", "Ga", "Ga", "Ga", "O", "O", "O", "O", "O", "O", "O", "O", "Ga", "Ga", "Ga", "Ga", "Ga", "Ga", "Ga", "Ga", "O", "O", "O", "O", "O", "O", "O", "O", "O", "O", "O", "O", "O", "O", "O", "O", "Ga", "Ga", "Ga", "Ga", "Ga", "Ga", "Ga", "Ga", "O", "O", "O", "O", "O", "O", "O", "O", "Ga", "Ga", "Ga", "Ga", "Ga", "Ga", "Ga", "Ga", "O", "O", "O", "O", "O", "O", "O", "O", "O", "O", "O", "O", "O", "O", "O", "O", "Ga", "Ga", "Ga", "Ga", "Ga", "Ga", "Ga", "Ga", "O", "O", "O", "O", "O", "O", "O", "O", "Ga", "Ga", "Ga", "Ga", "Ga", "Ga", "Ga", "O", "O", "Ga", "O", "O", "O", "O", "O", "O", "O", "O", "O", "O", "Ga", "Sc", "Sc", "Sc", "O", "Sc", "Sc", "O", "O", "O", "O", "Ga", "Ga", "Ga", "Sc", "Sc", "Sc", "Sc", "Sc", "Si", "Si", "Si", "Si", "Si", "Si", "Si", "Si", "Si", "Si", "Sc", "Sc", "Sc", "Sc", "Sc", "Sc", "Sc", "Sc", "Sc", "Sc", "Si", "Si", "Si", "Si", "Si"], "cartesian_positions_angstrom": [[-3.726, 7.283, -17.481], [-0.202, 6.152, -17.532], [3.408, 4.981, -17.398], [1.143, 9.674, -17.323], [-1.473, 2.622, -17.35], [-0.126, 0.351, -16.884], [0.984, 3.75, -16.767], [2.143, 7.264, -16.787], [-1.287, 8.531, -16.739], [-2.51, 5.04, -16.706], [1.549, 3.14, -14.948], [-1.197, 9.502, -14.869], [0.079, 0.596, -14.886], [-0.08, 5.965, -14.964], [-1.445, 1.933, -14.524], [3.016, 4.394, -14.488], [0.853, 10.218, -14.317], [2.902, 8.816, -13.925], [-1.236, 7.855, -13.723], [-3.671, 5.646, -13.691], [1.463, 1.702, -13.55], [3.511, 6.153, -13.445], [-2.049, 4.628, -13.22], [1.774, 7.294, -13.166], [-0.376, 2.743, -12.996], [-2.869, 8.649, -12.964], [0.258, 8.728, -12.834], [5.149, 5.665, -12.44], [1.514, 1.582, -11.189], [-1.642, 4.323, -11.121], [1.483, 4.182, -11.06], [1.64, 7.321, -11.057], [-1.463, 7.494, -10.991], [-0.036, 2.908, -11.034], [3.047, 2.943, -10.999], [4.537, 4.372, -10.94], [1.593, 9.955, -10.86], [-1.584, 1.621, -10.872], [0.021, 8.783, -10.883], [-3.038, 2.907, -10.594], [-4.552, 5.849, -10.106], [1.503, 5.721, -10.05], [-1.523, 5.91, -10.037], [4.537, 5.885, -9.787], [-3.049, 5.877, -9.022], [-0.008, 5.837, -9.015], [3.024, 2.91, -9.001], [-0.021, 2.924, -8.995], [0.069, 0.079, -8.961], [0.016, 8.702, -8.927], [2.954, 5.86, -8.926], [-3.027, 2.894, -8.757], [1.509, 2.92, -7.947], [-1.545, 8.722, -7.929], [-1.449, 2.937, -7.811], [1.479, 8.743, -7.797], [-3.042, 5.764, -7.058], [4.556, 4.536, -7.05], [-0.002, 5.748, -7.045], [-6.06, 5.75, -7.019], [3.008, 5.708, -7.006], [1.494, 4.503, -6.993], [-1.514, 4.557, -6.974], [-4.555, 4.547, -6.943], [-1.526, 7.16, -6.903], [-4.552, 7.169, -6.894], [4.578, 7.138, -6.874], [1.494, 7.138, -6.857], [-3.038, 5.97, -5.05], [-0.003, 0.157, -5.042], [-0.005, 5.967, -5.044], [3.041, 5.959, -5.051], [-3.038, 8.578, -4.931], [0.0, 2.77, -4.931], [0.0, 8.578, -4.931], [3.038, 8.578, -4.931], [-1.519, 7.369, -4.864], [1.519, 1.561, -4.864], [1.519, 7.369, -4.864], [-1.519, 1.561, -4.864], [-3.038, 4.38, -4.054], [0.0, 10.188, -4.054], [0.0, 4.38, -4.054], [3.038, 4.38, -4.054], [-1.519, 4.423, -3.02], [-4.557, 4.423, -3.02], [1.519, 4.423, -3.02], [4.557, 4.423, -3.02], [-1.519, 7.234, -2.931], [-4.557, 7.234, -2.931], [1.519, 7.234, -2.931], [4.557, 7.234, -2.931], [0.0, 7.276, -1.897], [-3.038, 7.276, -1.897], [3.038, 7.276, -1.897], [0.0, 1.469, -1.897], [-1.519, 4.288, -1.087], [1.519, 10.096, -1.087], [1.519, 4.288, -1.087], [-1.519, 10.096, -1.087], [0.0, 3.079, -1.02], [-3.038, 3.079, -1.02], [3.038, 3.079, -1.02], [0.0, 8.886, -1.02], [0.0, 5.69, -0.913], [-3.038, 5.69, -0.913], [3.038, 5.69, -0.913], [0.0, 11.498, -0.913], [-1.519, 4.504, 0.913], [-4.557, 4.504, 0.913], [1.519, 4.504, 0.913], [4.557, 4.504, 0.913], [-1.519, 7.116, 1.02], [-4.557, 7.116, 1.02], [1.519, 7.116, 1.02], [4.557, 7.116, 1.02], [0.0, 5.907, 1.087], [-3.038, 5.907, 1.087], [3.038, 5.907, 1.087], [0.0, 0.099, 1.087], [-1.519, 2.918, 1.897], [1.519, 8.726, 1.897], [1.519, 2.918, 1.897], [-1.519, 8.726, 1.897], [0.0, 2.961, 2.931], [-3.038, 2.961, 2.931], [3.038, 2.961, 2.931], [0.0, 8.769, 2.931], [0.0, 5.772, 3.02], [-3.038, 5.772, 3.02], [3.038, 5.772, 3.02], [0.0, 11.58, 3.02], [1.519, 5.814, 4.054], [-1.519, 5.814, 4.054], [4.557, 5.814, 4.054], [-4.557, 5.814, 4.054], [0.0, 2.826, 4.864], [3.038, 8.634, 4.864], [-3.038, 8.634, 4.864], [0.0, 8.634, 4.864], [1.519, 1.616, 4.931], [-1.519, 1.616, 4.931], [-1.519, 7.424, 4.931], [1.519, 7.424, 4.931], [1.52, 4.226, 5.034], [-1.514, 4.226, 5.033], [-1.512, 10.033, 5.033], [1.522, 10.035, 5.035], [0.013, 8.848, 6.876], [3.043, 3.041, 6.866], [-3.035, 3.031, 6.87], [0.001, 3.038, 6.873], [-3.027, 5.654, 6.956], [0.014, 5.665, 6.97], [3.046, 5.663, 6.954], [0.001, 11.472, 6.971], [1.529, 4.453, 7.028], [-1.508, 4.451, 7.027], [4.563, 4.451, 7.03], [-4.552, 4.454, 7.031], [0.019, 7.266, 7.884], [-3.02, 7.256, 7.858], [3.049, 7.258, 7.871], [-0.012, 1.458, 7.882], [-4.548, 7.276, 8.884], [-1.507, 7.293, 8.899], [1.544, 7.251, 8.933], [4.547, 7.256, 8.94], [-1.505, 4.302, 8.946], [1.541, 4.342, 8.96], [1.536, 10.131, 8.958], [-1.52, 10.149, 8.96], [0.015, 4.284, 9.974], [-3.016, 4.401, 9.978], [0.009, 10.108, 9.976], [3.049, 4.371, 9.991], [-4.534, 7.231, 10.825], [-1.513, 7.29, 10.883], [1.499, 7.297, 10.887], [-2.99, 6.005, 10.838], [0.026, 2.688, 10.856], [-1.482, 1.518, 10.916], [3.052, 5.939, 10.993], [0.015, 8.511, 10.855], [-0.018, 5.841, 11.014], [-0.006, 0.024, 11.028], [-3.028, 8.642, 11.033], [3.04, 8.663, 11.061], [-4.524, 7.13, 12.75], [-1.375, 7.397, 12.864], [1.57, 7.181, 12.87], [4.523, 7.13, 12.882], [-0.34, 8.684, 13.938], [3.037, 5.772, 13.156], [-0.097, 5.555, 13.111], [-5.946, 5.865, 13.173], [-1.65, 10.126, 13.601], [-3.224, 3.104, 13.267], [-3.246, 8.554, 13.228], [1.594, 4.398, 13.17], [1.067, 9.878, 13.478], [-1.537, 4.236, 13.544], [3.158, 8.425, 15.242], [-1.145, 3.526, 15.295], [1.619, 2.092, 15.684], [-0.568, 6.874, 15.705], [2.046, 8.116, 16.917], [-1.844, 9.16, 17.142], [0.628, 4.618, 17.184], [-2.968, 5.81, 17.268], [-0.544, 1.152, 17.296], [0.654, 10.378, 17.868], [3.091, 5.775, 17.893], [-1.765, 3.473, 18.041], [-0.502, 6.962, 18.073], [1.861, 2.282, 18.056], [3.696, 7.503, 19.508], [-1.141, 5.204, 19.532], [-4.826, 6.309, 19.501], [0.071, 8.71, 19.501], [2.481, 4.063, 19.47], [-3.584, 4.029, 20.149], [-2.392, 7.51, 20.132], [0.051, 2.861, 20.143], [4.906, 5.192, 20.122], [1.296, 6.371, 20.144], [3.716, 7.534, 22.332], [-1.157, 5.182, 22.303], [-4.814, 6.34, 22.304], [0.038, 8.661, 22.291], [2.505, 4.041, 22.243], [-3.632, 4.037, 22.899], [-2.409, 7.487, 22.93], [0.118, 2.861, 22.904], [4.936, 5.216, 22.911], [1.28, 6.351, 22.92]]}}], "notes_on_the_results": {"notes": ["in cells 1 and 2 one or more of the contact's atoms have at least four O neighbours, as in their oxide, which the mixed layer's thickness can miss; the barrier is that of this reacted interface", "in cells 1 and 2 the two interfaces together hold much more O than the semiconductor's formula gives, as the search could add and remove atoms; a real contact with less O to draw on could have another barrier", "at electron barriers under 0.31 eV the Fermi level is inside r²SCAN's own conduction band, whose electrons may hold the barrier up", "in all of its cells the two crystals have mixed, so the interface isn't abrupt: the barrier there is that of the mixed layer found, and not of the contact's own crystal and face, and the interface energy includes the heat of that reaction, as far as this thin cell and short search let it go", "the search could add or remove atoms at the chemical potentials given, as if from a reservoir, and the interface energy includes what that gained; had the two crystals been their only source, with pure elements left over, the same cells would give −1.25 J/m², or less if those elements reacted in turn", "the valence edge is the highest level on the k-mesh, without spin–orbit coupling, so the gap and the hole barrier may be a little over this method's converged values"]}, "run_times": ["structure search with the learned potential PET-MAD, 4 runs (174 to 236 atoms): 651 to 964 s each on 16 vCPUs (AMD EPYC, Intel Xeon).", "r²SCAN relaxation, 2 runs (175 to 236 atoms): 408 to 637 s each on 16 vCPUs (AMD EPYC).", "r²SCAN single point (175 atoms): 1,012 s on 16 vCPUs (AMD EPYC).", "r²SCAN single point (236 atoms): 182 s on 60 vCPUs (AMD EPYC)."]}